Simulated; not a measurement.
{"material": "amorphous Si₉₁Sr₉ oxide", "nominal_atomic_percent": {"O": 65.64, "Si": 31.27, "Sr": 3.09}, "how_its_cells_were_made": "The learned potential PET-MAD-S 1.6 cooled 6 melts of about 99 atoms (starting temperature 4200 to 4400 K) at 91 to 96 K/ps, with its pressure corrected to DFT's, to 45% of their starting temperature, and then to 300 K in a few ps. VASP, in r²SCAN+rVV10 without spin, then relaxed each glass's atoms and volume at 0 K. Springs kept the hot anions from pairing. So fast a quench leaves more disorder than a real glass has, and the composition may really crystallise or unmix.", "cell": "Number 2 of 6. One cell's values scatter about the glass's.", "atoms_in_the_cell": {"O": 65, "Si": 31, "Sr": 3}, "structure": {"method": "A learned potential's quench, last relaxed in r²SCAN+rVV10 by our DFT code.", "cubic_cell_side_angstrom": 11.376, "positions_angstrom": {"O": [[6.69, 3.16, 10.65], [7.76, 10.47, 0.86], [8.76, 6.49, 5.01], [1.33, 0.46, 4.0], [11.36, 9.13, 8.8], [3.32, 7.41, 1.32], [10.57, 5.59, 1.25], [6.33, 3.51, 1.91], [8.82, 7.05, 10.91], [0.06, 7.22, 5.1], [2.36, 7.74, 3.77], [9.48, 8.93, 5.47], [5.25, 10.12, 9.9], [9.83, 4.55, 6.88], [3.37, 0.52, 5.58], [5.13, 10.44, 1.62], [1.58, 4.68, 0.55], [7.01, 0.41, 3.03], [0.83, 4.5, 3.13], [10.05, 9.26, 1.01], [4.01, 7.76, 9.62], [9.38, 10.44, 10.17], [2.33, 7.27, 6.49], [6.78, 8.14, 9.36], [5.89, 0.18, 5.45], [8.48, 2.39, 1.04], [6.96, 9.49, 4.19], [11.02, 2.97, 1.4], [5.66, 8.13, 0.29], [9.86, 7.73, 3.08], [2.67, 9.85, 2.05], [11.19, 0.35, 8.71], [2.57, 2.74, 4.21], [7.2, 5.08, 6.39], [3.16, 0.61, 0.44], [3.73, 0.73, 2.98], [10.12, 0.44, 0.96], [0.81, 8.03, 1.7], [3.76, 2.81, 10.16], [7.97, 5.62, 1.59], [6.18, 7.3, 5.35], [10.17, 2.16, 10.36], [6.13, 1.17, 0.71], [9.24, 10.38, 7.63], [2.42, 5.07, 5.24], [4.47, 9.4, 5.03], [5.73, 1.03, 8.4], [1.35, 1.77, 10.27], [0.41, 3.44, 5.57], [6.67, 5.27, 3.81], [7.88, 3.83, 8.47], [5.28, 7.94, 2.96], [6.8, 5.63, 10.01], [11.26, 9.85, 3.36], [8.55, 6.41, 8.3], [9.04, 4.52, 10.81], [0.95, 5.23, 7.42], [10.91, 11.13, 5.71], [3.56, 5.12, 7.77], [1.47, 9.49, 5.46], [3.27, 0.31, 9.27], [4.39, 10.33, 7.42], [8.45, 11.36, 5.25], [5.34, 5.81, 1.51], [0.07, 2.89, 8.17]], "Si": [[3.64, 11.12, 1.7], [4.94, 7.38, 1.5], [11.35, 4.0, 7.03], [5.69, 8.52, 4.4], [9.17, 5.76, 0.51], [10.34, 10.33, 8.85], [8.43, 5.02, 7.47], [6.54, 11.24, 1.56], [4.53, 10.81, 5.87], [0.39, 4.44, 1.53], [7.67, 4.24, 10.02], [9.49, 10.44, 6.06], [1.52, 3.95, 4.47], [0.02, 1.79, 9.37], [5.34, 8.51, 10.09], [2.94, 1.46, 10.42], [2.3, 8.28, 2.23], [10.84, 8.72, 2.27], [10.0, 2.03, 0.6], [2.76, 1.15, 4.19], [1.55, 7.88, 5.17], [0.56, 10.58, 4.62], [7.09, 11.08, 4.47], [6.92, 2.54, 0.77], [7.2, 6.07, 5.1], [9.31, 10.53, 0.38], [4.8, 11.22, 8.79], [6.6, 5.06, 2.22], [7.77, 6.93, 9.65], [2.42, 5.61, 6.79], [9.89, 7.59, 4.69]], "Sr": [[5.19, 3.23, 8.2], [2.27, 9.12, 8.41], [3.23, 5.28, 10.47]]}}, "density": {"method": "The volume that VASP's r²SCAN+rVV10 gave after the learned potential's quench.", "known_error": "It was 4% from the measured density (root mean square) in 45 oxide glasses and dense films.", "g_per_cm3": 2.45}, "thermal_conductivity": {"method": "Calculated by the harmonic theory of Allen and Feldman, in r²SCAN+rVV10 without spin, by our plane-wave PAW DFT code. That relaxed the cell's atoms again at its volume, to 0.003 eV/Å, and found its force constants by perturbation theory, at 500 eV and Γ. They were interpolated to 4×4×4 wavevectors, with the long-ranged forces of the Born charges. A mode's diffusivity sums its couplings to the others by the heat flux, and we gave that sum's delta function a Gaussian's standard deviation of 1.5 meV, which is four spacings of the lower half of the modes. The modes have Bose–Einstein statistics, and the structure is frozen at every temperature. Anharmonicity, the long free paths of sound waves, any electrons' heat and a film's interfaces are left out.", "known_error": "It usually reads low, and it failed its check on films. For about 55 bulk oxide glasses at room temperature, it gave a median 0.8 of the measured value, and 0.65 to 1.1 for eight in ten. About a quarter of those were measured as diffusivities, which we multiplied by our own heat capacities. For 19 oxide and nitride films the median was 0.8 too, but that range was 0.5 to 1.6, and it predicted the changes between one laboratory's films no better than assuming none. In–Zn and In–Ga–Zn oxides read 0.45 to 0.75, and no oxide of Hf or Zr could be checked. Other temperatures are nearly unchecked, and the cold values can be much lower still, as Si₃N₄'s was at 100 K.", "at_300_k_w_per_m_k": 0.803, "along_x_y_and_z_at_300_k_w_per_m_k": [0.792, 0.689, 0.927], "by_temperature_w_per_m_k": {"100 K": 0.404, "150 K": 0.558, "200 K": 0.665, "250 K": 0.743, "300 K": 0.803, "400 K": 0.886, "500 K": 0.939, "600 K": 0.974}}, "dielectric_response": {"method": "Perturbation theory in r²SCAN+rVV10 by our DFT code, on a shifted 2×2×2 mesh, with the ions' part from the harmonic modes at Γ. One soft mode can dominate that part in a cell.", "known_error": "These weren't themselves checked against measurements. In 356 oxide cells both constants were a median 2% above those of a method in VASP, whose static constant erred by about 25% against measured oxides. That one was 1.6 to 1.8 times too high for five of nine films with much La or Zr, and only 0.4 to 0.6 of the four highest measured constants, those of Nb₂O₅, SrTa₂O₆, LaLuO₃ and a bismuth borate.", "electronic_dielectric_constant": 2.23, "static_dielectric_constant": 4.65, "mean_born_charges_e": {"O": -1.63, "Si": 3.18, "Sr": 2.4}}, "run_times": ["r²SCAN+rVV10 relaxation, perturbation theory with a field and Allen–Feldman sums in our DFT code (99 atoms): 365 s on 16 vCPUs (AMD EPYC)."]}